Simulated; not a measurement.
{"material": "W(110) on Li₃PO₄(010) (lithiophosphate structure)", "family": "metal films on oxides and halides", "design": {"metal": "W(110)", "substrate": "Li3PO4(010)"}, "interface": "W(110) on Li₃PO₄(010) (lithiophosphate structure)", "metal_structure": "bcc", "model": "A clean film on a clean face, at 0 K. It is strained to a common cell with at least six of its atoms to a layer, and never to a smaller one or a multiple of that, even where the two lattices match, so it usually meets the face at many different sites. The work of adhesion is the work to part them, or twice the metal's surface energy if that is less. The contact angle follows from it by the Young–Dupré equation.", "method": "r²SCAN+rVV10 with PAW at 450 eV, in the DFT code. The learned potential PET-MAD searched for the face's reconstruction and the film's placing, and DFT relaxed the lowest that it found, with the ceramic's lower half held and the film's outer layers rigid. There is no dipole correction. Each material's crystal and surface energy, and an insulator's band edges, were calculated once beforehand, and aren't among this design's timed runs.", "check_against_measurements": {"summary": "The work of adhesion was compared with published wetting, mostly read at second hand (Harding 1970, Ogino 1973, Li 1992, Gladkikh 2015, and others). Nearly all is of liquid drops, whose works were divided by 0.78, the median ratio of the liquids' measured tensions to the calculated surface energies. On 46 pairs, changes were 0.73 J/m² off, against 0.84 for predicting none, but changes of substrate alone were no better than predicting none, and Fe, Co and Ni on silica came out about 1 J/m² too low. So the least change is supported only for a change of metal. A single contact angle, fitted to all pairs, does better, at 0.60. Pairs that reacted in the laboratory were left out, though some are allowed here, such as Ti on MgO. The angle was not scored, and the height and the barrier are unchecked. Three pairs that were found later, on Y₂O₃ and BaTiO₃, were missed by 0.4 to 0.6 J/m², and leave those figures nearly as they are. Only 16 of the listed crystals were compared, so the rest are unchecked, as are films of Sb, Bi and compounds.", "properties": {"work of adhesion": {"bar": "missed, with an error in a change of 0.73 J/m² where at most 0.45 was allowed, and 73% of signs right where 80% were needed", "least_change_taken_as_resolved": "0.8 J/m²"}}, "failed": {"a work of adhesion's change between two substrates": "an error in a change of 0.68 J/m², against a bar of 0.45 and 0.60 for predicting no change"}}, "work_of_adhesion_J_per_m2": 0.7, "work_to_part_J_per_m2": 0.7, "work_to_part_before_sides_relax_J_per_m2": 1.05, "work_to_part_by_PET_MAD_J_per_m2": 0.3, "given_back_as_sides_relax_J_per_m2": {"film": 0.16, "ceramic": 0.19}, "contact_angle_degrees": 145, "metal_surface_energy_J_per_m2": 3.91, "ceramic_surface_energy_mean_of_both_faces_J_per_m2": 0.69, "first_layer_above_highest_ceramic_atom_angstrom": 2.42, "first_layer_to_nearest_ceramic_atom": {"W–Li": {"least_angstrom": 2.82, "mean_angstrom": 3.08, "film_atoms": 13, "film_atoms_near_the_least": 9, "near_means_within_angstrom": 0.35}, "W–O": {"least_angstrom": 2.32, "mean_angstrom": 3.04, "film_atoms": 13, "film_atoms_near_the_least": 4, "near_means_within_angstrom": 0.35}, "W–P": {"least_angstrom": 3.31, "mean_angstrom": 4.0, "film_atoms": 13, "film_atoms_near_the_least": 4, "near_means_within_angstrom": 0.35}}, "in_the_top_angstrom_of_a_cell_of_the_bare_face": "3 O, 3 Li and 1 P", "area_angstrom2": 87.5, "film_principal_strains": [0.0118, -0.059], "angle_as_laid_between_film_shortest_in_plane_bond_and_face_shortest_repeat_degrees": 10.2, "k_mesh": [3, 2, 1], "electron_barrier_with_HSE06_edges_eV": 3.85, "ceramic_HSE06_gap_on_its_mesh_eV": 8.09, "barrier_range_over_the_middle_atoms_eV": 0.48, "barrier_definition": "The bulk's HSE06 conduction edge, lined up on the electrostatic potential at the slab's middle atoms, less the slab's r²SCAN+rVV10 Fermi level. The range is the span of those atoms' line-ups. That span is between single sites of a thin, relaxed slab, and isn't the mean's error. In 173 test designs the innermost atoms alone moved the mean by at most about 0.25 eV.", "bulk_HSE06_and_r2SCAN_edges_seconds_on_16_CPUs": 37, "crystals": ["Li₃PO₄ is indexed in Pmn21, with a = 6.056 Å, b = 5.193 Å, c = 4.814 Å, as DFT relaxed it. It started from the Crystallography Open Database's entry 9012500, which PET-MAD relaxed first."], "structure_relaxed_by_PET_MAD": {"cell_angstrom": [[4.814, 6.056, 0.0], [-9.628, 6.056, 0.0], [0.0, 0.0, 28.848]], "elements": ["Li", "Li", "Li", "Li", "Li", "Li", "O", "O", "O", "O", "O", "O", "O", "O", "O", "P", "P", "P", "Li", "Li", "Li", "O", "O", "O", "O", "O", "O", "Li", "Li", "Li", "P", "P", "P", "O", "O", "O", "O", "O", "O", "O", "O", "O", "Li", "Li", "Li", "Li", "Li", "Li", "Li", "Li", "Li", "Li", "Li", "Li", "O", "O", "O", "O", "O", "O", "O", "O", "O", "P", "P", "P", "Li", "Li", "Li", "O", "O", "O", "O", "O", "O", "Li", "Li", "Li", "P", "P", "P", "O", "O", "O", "O", "O", "O", "O", "O", "O", "Li", "Li", "Li", "Li", "Li", "Li", "W", "W", "W", "W", "W", "W", "W", "W", "W", "W", "W", "W", "W", "W", "W", "W", "W", "W", "W", "W", "W", "W", "W", "W", "W", "W", "W", "W", "W", "W", "W", "W", "W", "W", "W", "W", "W", "W", "W", "W", "W", "W", "W", "W", "W", "W", "W", "W", "W", "W", "W", "W"], "positions_angstrom": [[-4.736, 7.551, 5.554], [0.079, 1.494, 5.554], [0.079, 7.551, 5.554], [-4.736, 10.615, 5.559], [0.078, 4.559, 5.559], [-4.736, 4.559, 5.559], [-2.878, 7.336, 5.5], [-7.692, 7.336, 5.5], [1.936, 7.336, 5.5], [-2.877, 10.831, 5.501], [1.937, 4.775, 5.501], [-2.877, 4.775, 5.501], [-0.82, 6.057, 6.161], [-5.634, 6.057, 6.161], [3.994, 6.057, 6.161], [-2.374, 6.056, 6.186], [-7.188, 6.056, 6.186], [2.44, 6.056, 6.186], [-2.407, 9.084, 6.254], [2.407, 3.028, 6.254], [-2.407, 3.028, 6.254], [-0.439, 9.084, 6.551], [-5.253, 9.084, 6.551], [-0.439, 3.028, 6.551], [-2.839, 6.055, 7.674], [-7.653, 6.055, 7.674], [1.975, 6.055, 7.674], [-4.811, 6.056, 7.948], [-9.625, 6.056, 7.948], [0.003, 6.056, 7.948], [-4.763, 9.084, 8.024], [0.051, 3.028, 8.024], [-4.763, 3.028, 8.024], [-3.226, 9.085, 8.049], [1.588, 3.029, 8.049], [-3.226, 3.029, 8.049], [-0.468, 7.818, 8.741], [-5.282, 7.818, 8.741], [-0.468, 1.761, 8.741], [-5.282, 4.295, 8.741], [-5.282, 10.351, 8.741], [-0.468, 4.295, 8.741], [-2.399, 7.553, 8.813], [-7.213, 7.553, 8.813], [2.415, 7.553, 8.813], [-7.213, 4.559, 8.813], [2.415, 4.559, 8.813], [-2.399, 4.559, 8.813], [-4.84, 7.573, 10.597], [0.017, 1.527, 10.608], [0.017, 7.613, 10.599], [-4.814, 10.589, 10.598], [0.01, 4.532, 10.598], [-4.811, 4.516, 10.608], [-2.901, 7.311, 10.673], [-7.678, 7.327, 10.691], [1.959, 7.325, 10.712], [-2.89, 10.839, 10.679], [1.962, 4.795, 10.711], [-2.857, 4.762, 10.674], [-0.815, 6.09, 11.345], [-5.651, 6.021, 11.404], [4.025, 6.062, 11.443], [-2.355, 6.047, 11.373], [-7.192, 6.046, 11.403], [2.483, 6.059, 11.43], [-2.426, 9.077, 11.448], [2.398, 3.034, 11.475], [-2.402, 3.008, 11.479], [-0.502, 9.117, 11.899], [-5.293, 9.124, 11.781], [-0.457, 2.996, 11.811], [-2.845, 6.015, 12.837], [-7.715, 6.049, 12.866], [2.012, 6.062, 12.905], [-4.754, 5.96, 13.146], [-9.637, 6.013, 13.264], [0.039, 6.187, 13.12], [-4.752, 8.95, 13.212], [0.056, 3.188, 13.253], [-4.778, 3.006, 13.342], [-3.22, 9.072, 13.197], [1.588, 3.053, 13.261], [-3.248, 2.937, 13.273], [-0.564, 7.832, 14.083], [-5.219, 7.618, 13.797], [-0.543, 2.083, 14.191], [-5.18, 4.3, 14.133], [-5.319, 10.083, 14.147], [-0.405, 4.541, 13.796], [-2.449, 7.502, 13.943], [-7.18, 7.555, 13.948], [-2.33, 1.465, 14.023], [-7.172, 4.6, 13.967], [2.415, 4.548, 14.056], [-2.348, 4.517, 13.896], [-6.309, 6.811, 16.66], [-7.771, 9.084, 16.664], [-0.755, 2.531, 16.402], [-2.242, 4.932, 16.672], [-3.716, 7.237, 16.631], [-5.212, 9.657, 16.32], [-6.694, 11.942, 16.683], [0.37, 5.316, 16.609], [-1.121, 7.725, 16.503], [-2.623, 10.01, 16.689], [-8.87, 6.277, 16.666], [1.483, 8.188, 16.67], [-4.836, 4.452, 16.391], [-6.836, 5.374, 18.841], [-8.354, 7.718, 18.844], [-1.303, 1.204, 18.838], [-2.789, 3.522, 18.833], [-4.266, 5.846, 18.827], [-5.745, 8.182, 18.834], [-7.215, 10.496, 18.838], [-0.189, 3.984, 18.82], [-1.673, 6.32, 18.832], [-3.161, 8.639, 18.838], [-4.637, 10.959, 18.831], [0.901, 6.783, 18.832], [-0.563, 9.11, 18.804], [-6.302, 6.778, 21.113], [-7.783, 9.108, 21.113], [-0.747, 2.586, 21.113], [-2.228, 4.915, 21.113], [-3.71, 7.244, 21.113], [-5.191, 9.573, 21.113], [-6.672, 11.903, 21.113], [0.364, 5.381, 21.113], [-1.118, 7.71, 21.113], [-2.599, 10.039, 21.113], [-8.894, 6.312, 21.113], [1.475, 8.176, 21.113], [-4.821, 4.449, 21.113], [-6.857, 5.381, 23.348], [-8.339, 7.71, 23.348], [-1.303, 1.188, 23.348], [-2.784, 3.517, 23.348], [-4.265, 5.846, 23.348], [-5.746, 8.176, 23.348], [-7.228, 10.505, 23.348], [-0.192, 3.983, 23.348], [-1.673, 6.312, 23.348], [-3.154, 8.642, 23.348], [-4.636, 10.971, 23.348], [0.919, 6.778, 23.348], [-0.562, 9.108, 23.348]]}, "structure_relaxed_by_DFT": {"cell_angstrom": [[4.814, 6.056, 0.0], [-9.628, 6.056, 0.0], [0.0, 0.0, 28.848]], "elements": ["Li", "Li", "Li", "Li", "Li", "Li", "O", "O", "O", "O", "O", "O", "O", "O", "O", "P", "P", "P", "Li", "Li", "Li", "O", "O", "O", "O", "O", "O", "Li", "Li", "Li", "P", "P", "P", "O", "O", "O", "O", "O", "O", "O", "O", "O", "Li", "Li", "Li", "Li", "Li", "Li", "Li", "Li", "Li", "Li", "Li", "Li", "O", "O", "O", "O", "O", "O", "O", "O", "O", "P", "P", "P", "Li", "Li", "Li", "O", "O", "O", "O", "O", "O", "Li", "Li", "Li", "P", "P", "P", "O", "O", "O", "O", "O", "O", "O", "O", "O", "Li", "Li", "Li", "Li", "Li", "Li", "W", "W", "W", "W", "W", "W", "W", "W", "W", "W", "W", "W", "W", "W", "W", "W", "W", "W", "W", "W", "W", "W", "W", "W", "W", "W", "W", "W", "W", "W", "W", "W", "W", "W", "W", "W", "W", "W", "W", "W", "W", "W", "W", "W", "W", "W", "W", "W", "W", "W", "W", "W"], "positions_angstrom": [[-4.736, 7.551, 5.554], [0.079, 1.494, 5.554], [0.079, 7.551, 5.554], [-4.736, 10.615, 5.559], [0.078, 4.559, 5.559], [-4.736, 4.559, 5.559], [-2.878, 7.336, 5.5], [-7.692, 7.336, 5.5], [1.936, 7.336, 5.5], [-2.877, 10.831, 5.501], [1.937, 4.775, 5.501], [-2.877, 4.775, 5.501], [-0.82, 6.057, 6.161], [-5.634, 6.057, 6.161], [3.994, 6.057, 6.161], [-2.374, 6.056, 6.186], [-7.188, 6.056, 6.186], [2.44, 6.056, 6.186], [-2.407, 9.084, 6.254], [2.407, 3.028, 6.254], [-2.407, 3.028, 6.254], [-0.439, 9.084, 6.551], [-5.253, 9.084, 6.551], [-0.439, 3.028, 6.551], [-2.839, 6.055, 7.674], [-7.653, 6.055, 7.674], [1.975, 6.055, 7.674], [-4.811, 6.056, 7.948], [-9.625, 6.056, 7.948], [0.003, 6.056, 7.948], [-4.763, 9.084, 8.024], [0.051, 3.028, 8.024], [-4.763, 3.028, 8.024], [-3.226, 9.085, 8.049], [1.588, 3.029, 8.049], [-3.226, 3.029, 8.049], [-0.468, 7.818, 8.741], [-5.282, 7.818, 8.741], [-0.468, 1.761, 8.741], [-5.282, 4.295, 8.741], [-5.282, 10.351, 8.741], [-0.468, 4.295, 8.741], [-2.399, 7.553, 8.813], [-7.213, 7.553, 8.813], [2.415, 7.553, 8.813], [-7.213, 4.559, 8.813], [2.415, 4.559, 8.813], [-2.399, 4.559, 8.813], [-4.839, 7.582, 10.611], [0.018, 1.524, 10.623], [0.02, 7.618, 10.61], [-4.809, 10.592, 10.602], [0.006, 4.525, 10.614], [-4.804, 4.514, 10.615], [-2.901, 7.31, 10.659], [-7.679, 7.328, 10.677], [1.96, 7.324, 10.7], [-2.892, 10.844, 10.661], [1.954, 4.797, 10.7], [-2.856, 4.764, 10.661], [-0.814, 6.091, 11.33], [-5.648, 6.023, 11.381], [4.023, 6.055, 11.43], [-2.355, 6.048, 11.365], [-7.19, 6.047, 11.392], [2.479, 6.058, 11.424], [-2.419, 9.082, 11.443], [2.404, 3.035, 11.475], [-2.401, 3.006, 11.497], [-0.498, 9.116, 11.869], [-5.292, 9.138, 11.756], [-0.46, 2.982, 11.798], [-2.848, 6.018, 12.824], [-7.711, 6.047, 12.851], [2.008, 6.063, 12.895], [-4.754, 5.959, 13.139], [-9.637, 5.971, 13.278], [0.035, 6.19, 13.132], [-4.757, 8.968, 13.195], [0.058, 3.174, 13.244], [-4.79, 3.014, 13.324], [-3.222, 9.086, 13.173], [1.592, 3.039, 13.245], [-3.256, 2.942, 13.271], [-0.582, 7.836, 14.05], [-5.216, 7.628, 13.763], [-0.541, 2.068, 14.176], [-5.203, 4.309, 14.093], [-5.317, 10.103, 14.118], [-0.4, 4.532, 13.771], [-2.475, 7.513, 13.929], [-7.169, 7.552, 13.948], [-2.347, 1.467, 14.028], [-7.182, 4.586, 13.948], [2.399, 4.541, 14.042], [-2.346, 4.533, 13.906], [-6.304, 6.801, 16.666], [-7.782, 9.094, 16.674], [-0.757, 2.544, 16.432], [-2.25, 4.926, 16.693], [-3.712, 7.242, 16.64], [-5.217, 9.638, 16.407], [-6.691, 11.925, 16.686], [0.355, 5.335, 16.605], [-1.108, 7.722, 16.5], [-2.619, 10.03, 16.698], [-8.88, 6.299, 16.661], [1.481, 8.177, 16.679], [-4.844, 4.449, 16.447], [-6.847, 5.381, 18.838], [-8.357, 7.711, 18.84], [-1.308, 1.202, 18.838], [-2.795, 3.517, 18.83], [-4.272, 5.837, 18.833], [-5.75, 8.187, 18.84], [-7.228, 10.501, 18.839], [-0.202, 3.977, 18.826], [-1.679, 6.324, 18.83], [-3.164, 8.634, 18.826], [-4.647, 10.961, 18.831], [0.897, 6.773, 18.83], [-0.572, 9.11, 18.81], [-6.309, 6.778, 21.112], [-7.791, 9.107, 21.112], [-0.755, 2.585, 21.112], [-2.236, 4.914, 21.112], [-3.717, 7.244, 21.112], [-5.198, 9.573, 21.112], [-6.68, 11.902, 21.112], [0.356, 5.38, 21.112], [-1.125, 7.709, 21.112], [-2.606, 10.039, 21.112], [-8.902, 6.312, 21.112], [1.467, 8.175, 21.112], [-4.828, 4.448, 21.112], [-6.865, 5.38, 23.348], [-8.346, 7.709, 23.348], [-1.31, 1.187, 23.348], [-2.791, 3.517, 23.348], [-4.273, 5.846, 23.348], [-5.754, 8.175, 23.348], [-7.235, 10.504, 23.348], [-0.199, 3.982, 23.348], [-1.68, 6.312, 23.348], [-3.162, 8.641, 23.348], [-4.643, 10.97, 23.348], [0.912, 6.778, 23.348], [-0.57, 9.107, 23.348]]}, "notes_on_the_results": {"warnings": ["The ceramic's top, from which the height is taken, is at its highest O, and 0.26 Å above the bare face's. Of the atoms in its outer 1 Å, 4 of 9 O have risen by 0.14 to 0.26 Å, 3 of 9 Li have risen by 0.11 to 0.18 Å and 2 of 9 O have sunk by 0.14 to 0.15 Å. The rest have kept their heights within 0.1 Å."]}, "run_times": ["search of a film's placings with PET-MAD (148 atoms): 286 s on 16 vCPUs (AMD EPYC).", "r²SCAN+rVV10 relaxation of a slab, 5 runs (52 to 148 atoms): 35 to 246 s each on 16 vCPUs (AMD EPYC).", "r²SCAN+rVV10 levels of a slab (148 atoms): 51 s on 16 vCPUs (AMD EPYC)."]}